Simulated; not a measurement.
{"formula": "TlAg2SnCl8", "space_group": "P-1", "property": "plasma frequency and Fermi velocity", "method": {"name": "r²SCAN+rVV10", "program": "The DFT code and BoltzTraP2 26.3.1", "known_error": "In our tests on 28 metals, its plasma frequencies missed the measured ones by 13% in the median and were mostly too high, most of all in the magnets Fe and FeSn, at 1.7 and 2.6 times the measured."}, "notes": ["BoltzTraP2 interpolated the bands from 937 irreducible k-points. The sums over the Fermi surface are at 300 K, without spin–orbit coupling. The plasma frequency is Drude's, unscreened. All electrons are taken to have one mean free path λ, which isn't calculated. Correlations that make electrons heavier are left out."], "caution": "Some of these results are doubtful; see the notes after them.", "structure": {"cell": {"a": 6, "b": 6.25, "c": 8.299, "alpha": 93.66, "beta": 93.6, "gamma": 91.41}, "sites": [["Tl", "1a", 0, 0, 0], ["Ag", "2i", 0.4346, 0.4597, 0.7585], ["Sn", "1b", 0, 0, 0.5], ["Cl", "2i", 0.2038, 0.8076, 0.2897], ["Cl", "2i", 0.2534, 0.8623, 0.7119], ["Cl", "2i", 0.2482, 0.3163, 0.4864], ["Cl", "2i", 0.2979, 0.3314, 0.0271]], "relaxed_in": "r²SCAN+rVV10", "starting_structure": "a calculated one from the Alexandria database"}, "values": {"plasma_frequency_eV": 1.67, "rms_fermi_velocity_1e5_m_per_s": 3.77, "resistivity_times_mean_free_path_1e-16_ohm_m2": 67.9, "lowest_plasma_frequency_eV": 0.37, "highest_plasma_frequency_eV": 2.79, "resistivity_times_mean_free_path_along_best_axis_1e-16_ohm_m2": 24.1, "resistivity_times_mean_free_path_along_worst_axis_1e-16_ohm_m2": null}, "ground_state": {"method": "r²SCAN+rVV10", "program": "dft", "energy_above_hull_meV_per_atom": 71, "magnetic_order": "none"}, "notes_on_the_results": {"notes": ["The plasma frequency is 2.79 eV along [110], 0.63 normal to the ab plane and 0.37 at 3° from [1−10], with a root mean square of 1.67. On their own k-mesh, these sums have 0.19 states per eV and atom at the Fermi level.", "The resistivity times λ is 24.1 × 10⁻¹⁶ Ω m² along [110], 490 normal to the ab plane and 1400 at 2° from [1−10], with a harmonic mean of 67.9. A product of over 999 isn't given as a value, since it is only rough, and the k-mesh's noise can make it far too low.", "Its free electrons move almost only along one direction. Such a metal often opens a gap by a Peierls distortion, which needs a larger cell or less symmetry than the relaxation allows.", "The remaining notes are on the crystal's structure and ground state.", "The crystal's strongest bonds, judged by their lengths, formed layers before its relaxation, and now form a three-dimensional network.", "The ground state's Fermi level lies about 0.4 eV below a gap of about 1.0 eV, with 1 hole between them for every 12 atoms.", "In our runs, under 1% of the halogen-rich crystals that began from a measured structure were metals without moments. So the real crystal may distort, split its valences or take moments, and have a gap, though HSE06 seldom opened one in such a metal's own structure."]}, "run_times": {"this_property": ["r²SCAN+rVV10 single point with band energies, 5 runs (12 atoms, 160 k-points): from 22 s (bands at 132 k-points) to 48 s (bands at 937 k-points) on 16 vCPUs (Intel Xeon), summing to 2.5 min.", "BoltzTraP2, band interpolation and Boltzmann transport, 3 runs (12 atoms, 1 band): from 2 s (338 irreducible k-points) to 4 s (937 irreducible k-points) on 4 vCPUs (AMD EPYC), summing to 9 s.", "Together these used 41 vCPU-minutes."]}}